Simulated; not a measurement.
{"formula": "Cr2B", "space_group": "C2/m", "property": "Bader charges", "method": {"name": "r²SCAN, with Bader's analysis of the density", "program": "our DFT code", "known_error": "In our tests on over 100 crystals, our DFT code's and VASP's mean charges of an element differed by 0.01 e in the median, and by about 0.3 e at most, in perchlorates, where our DFT code's match a calculation with all the electrons."}, "notes": ["Sites are numbered by element in the order of the structure's list, and are given only where an element's atoms differ by 0.05 e or more.", "A Bader charge is not an oxidation state: in a salt it's usually smaller, and in an alloy it also counts how the atoms share the space.", "Our own script averages the atoms' charges, and gives any maximum of the density on a bond between two like atoms of a non-metal or metalloid to those atoms.", "Electrons between the atoms, as in an electride, count as an atom's unless the density has a maximum there.", "The remaining notes are on the crystal's structure and ground state.", "r²SCAN puts the magnetic metals Cr, Fe and Co too low in energy beside many of their compounds, so one that has been made can seem unstable, most of all where that element is among its competing phases."], "values": {"mean_charges_e": {"Cr": 0.54, "B": -1.08}, "charges_of_unlike_sites_e": {"Cr1": 0.66, "Cr2": 0.42}, "mean_basin_volumes_Å3": {"Cr": 9.7, "B": 8.6}}, "structure": {"cell": {"a": 7.956, "b": 2.882, "c": 5.905, "beta": 124.25}, "sites": [["Cr", "4i", 0.0883, 0, 0.3615], ["Cr", "4i", 0.332, 0, 0.9287], ["B", "4i", 0.3755, 0, 0.3458]], "relaxed_in": "r²SCAN", "starting_structure": "a calculated one from the Alexandria database"}, "ground_state": {"method": "r²SCAN", "program": "our DFT code", "energy_above_hull_meV_per_atom": 115, "magnetic_order": "none"}, "notes_on_the_results": {"notes": ["The remaining notes are on the crystal's structure and ground state.", "Another structure of this formula, one from the Materials Project in space group Fddd, lies 56 meV per atom below the crystal."]}, "run_times": {"this_property": ["Our DFT code, r²SCAN single point with Bader charges (6 atoms, 1,600 k-points): 33 s on 4 vCPUs (AMD EPYC)."]}}